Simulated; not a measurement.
{"formula": "HgZnTe2", "space_group": "Pmn2_1", "property": "lattice thermal conductivity", "of": {"temperature_K": 600}, "method": {"name": "the phonons' Boltzmann equation with three-phonon, four-phonon and isotope scattering, and wave-like tunnelling between branches, on forces from r²SCAN+rVV10", "program": "The DFT code, phono3py 4.13 and FourPhonon 1.3, with our own scripts for the force constants", "known_error": "In our tests near 300 K, some in PBEsol, crystals that were too anharmonic for this method or had imaginary modes came out at 0.3 to 4 times the measured value."}, "notes": ["Hg and Zn are ordered here on sites with like surroundings, over which a real sample may mix them at random. The conductivity is the ordered model's. Scattering by disorder is left out, so the disordered alloy's may be several times lower, above all where it mixes unlike masses.", "An element's sites are numbered in the order in which the structure lists them.", "Wavevectors q are in the reciprocal axes of the conventional cell.", "The values leave out spin–orbit coupling.", "The remaining notes are on the crystal's structure and ground state.", "The ground state's two gaps alone don't show whether spin–orbit coupling has inverted the bands.", "With spin–orbit coupling a gap in r²SCAN+rVV10 is usually too narrow, unless the bands are inverted, so it needn't be nearer the real one than the gap without."], "caution": "Some of these results are doubtful; see the notes after them.", "values": {"conductivity_W_per_m_K": null}, "structure": {"cell": {"a": 4.439, "b": 8.916, "c": 6.302}, "sites": [["Hg", "2a", 0, 0.1388, 0], ["Zn", "2a", 0, 0.6185, -0.0003], ["Te", "2a", 0, 0.3907, 0.2679], ["Te", "2a", 0, 0.8652, 0.2264]], "relaxed_in": "r²SCAN+rVV10", "starting_structure": "a calculated one from the Alexandria database"}, "ground_state": {"method": "r²SCAN+rVV10", "program": "dft", "energy_above_hull_meV_per_atom": 8, "magnetic_order": "none"}, "notes_on_the_results": {"notes": ["The conductivity isn't settled, since in displacements as large as thermal motion's at 600 K the cubic forces are 34.7% of the harmonic ones, and we trust force constants of the lattice at rest only up to 30%. The fitted force constants give no imaginary phonon.", "Its phonons' widths are on average 10.5% of their frequencies, where we trust this perturbation theory only up to 8%. Without four-phonon scattering, whose calculated rates are unsure once they are so high, the mean width would be 4.8%. The solution itself came to 0.49 W/(m K), as a mean over directions. That and the figures below may be far off, and count as no values. In our tests, crystals that were too anharmonic mostly came out at 0.4 to 0.9 times their measured conductivities, but CuI at 4 times. The force constants were fitted to the forces in 178 randomly displaced supercells, with Born charges found by perturbation theory with r²SCAN.", "By direction, the solution came to 0.58 W/(m K) along a, 0.38 along b and 0.49 along c.", "The heat capacity is 1.32 MJ/(m³ K). In displacements as large as classical thermal motion's, the cubic forces are 35% of the harmonic ones. The strongest bonds set that figure, which says little of a loosely held atom. Over all the modes, most of which carry little heat, the phonons' widths are on average 10.5% of their frequencies, and would be 4.8% without four-phonon scattering. Four-phonon collisions make 48% of the scattering of those that carry the heat.", "Half of the heat is carried by phonons below 22 cm⁻¹, and nine tenths below 78, in a spectrum that reaches 193 and whose widest gap runs from 147 to 163. Half is carried by free paths of over 6.3 nm, in modes that hold 0.75% of the heat capacity. Half is carried by phonons that are faster than 1.5 km/s, and half by those that live longer than 4.0 ps. These medians follow whichever modes still carry the heat, so more scattering can raise them.", "By frequency, in steps of 10 cm⁻¹ from zero, the shares of the heat are 20, 27, 8, 6, 7, 8, 8, 7, 4 and 1%, with 4% above 100. By branch, counted from the lowest at each wavevector, the first 6 carry 23, 24, 4, 3, 5 and 4%, and the other 18 together 37%.", "These are the 8 modes with the largest shares of the heat on this mesh of 1,155 wavevectors, each with its number of equivalent wavevectors, its frequency, speed and lifetime, and their joint share: branch 2 at q = (0, 0, 1/11), ×2, 9 cm⁻¹, 1.7 km/s, 120 ps, 4.7%; branch 2 at q = (1/15, 0, 0), ×2, 10 cm⁻¹, 1.9 km/s, 86 ps, 4.1%; branch 1 at q = (0, 0, 1/11), ×2, 9 cm⁻¹, 1.8 km/s, 88 ps, 3.6%; branch 2 at q = (1/15, 0, 1/11), ×4, 10 cm⁻¹, 1.5 km/s, 62 ps, 3.2%; branch 2 at q = (0, 1/7, 0), ×2, 11 cm⁻¹, 1.9 km/s, 58 ps, 3.2%; branch 1 at q = (1/15, 0, 1/11), ×4, 9 cm⁻¹, 1.3 km/s, 68 ps, 2.6%; branch 2 at q = (0, 1/7, 1/11), ×4, 10 cm⁻¹, 1.4 km/s, 46 ps, 2.2%; branch 1 at q = (1/15, 1/7, 1/11), ×8, 11 cm⁻¹, 1.3 km/s, 30 ps, 2.1%. The modes nearest Γ also stand for the longer waves that the mesh misses, so their shares, and those of the lowest frequencies, depend on the mesh. The four-phonon rates are sampled at random, so the lifetime and share of a mode that is scattered mostly that way can be far off.", "It would be 112% higher without four-phonon scattering, the same with one isotope of each element, and the same by relaxation times, which treat every collision as resisting the flow. The rise without four-phonon scattering is more than those collisions' share suggests, partly since it rests on modes with little other scattering, which are sampled coarsely. Tunnelling between modes gives 22% of it, or 0.11 W/(m K), which is left out of the shares of the heat above. Our own correction for the longest sound waves, which phono3py's mesh samples poorly, gives 11% of the conductivity. In grains of 100 nm, whose walls scatter every phonon, it is 0.40 W/(m K), or 82% as much. Of the heat in those grains, tunnelling aside, half is carried below 40 cm⁻¹ and nine tenths below 83, and the lowest three branches carry 38%. With the bulk crystal's tunnelling, the conductivity within such a grain is 0.50 W/(m K) along a, 0.32 along b and 0.37 along c. Tunnelling isn't calculated again for the mean values without four-phonon scattering, with one isotope of each element and in grains, but is held at 0.11 W/(m K).", "By the fitted force constants, the lowest optical mode at Γ is 18 cm⁻¹, moving the atoms mostly along a, with 76% of its kinetic energy on Hg and 24% on Te (24% on Te2); and the lowest mode of the waves that double the cell, at q = (0, 1/2, 0), is 15 cm⁻¹, moving the atoms mostly along a, with 68% of its kinetic energy on Hg and 30% on Te (24% on Te2). Under 40 cm⁻¹ the fit can be off by tens of cm⁻¹, and can hide a weak instability.", "At 600 K its phonons are strongly damped. Heat then also shifts their frequencies, which is left out, and can change the value by a third or more.", "A separate calculation of its harmonic spectrum, by frozen waves, found no imaginary mode at its own wavevectors.", "The remaining notes are on the crystal's structure and ground state.", "Another structure of this formula, one built by analogy in space group I-42d, lies 6 meV per atom below the crystal.", "In r²SCAN+rVV10, a gap as narrow as this crystal's is often half the real one, or less."]}, "run_times": {"this_property": ["Drawing of randomly displaced supercells: 2 s on 4 vCPUs (AMD EPYC).", "r²SCAN+rVV10 single point, 182 runs: from 14 s (32 atoms, 18 k-points) to 97 s (40 atoms, 48 k-points) on 16 vCPUs, summing to 1.7 h.", "r²SCAN DFPT permittivity and Born charges with their ground state (8 atoms, 144 k-points, further k-points of its own for the field's response): 94 s on 16 vCPUs (AMD EPYC).", "phono3py and FourPhonon, phonon Boltzmann transport with three-phonon scattering and randomly sampled four-phonon processes, after a fit of force constants to given forces (8 atoms, 1,155 three-phonon q-points): 2.8 min on 16 vCPUs (AMD EPYC).", "Together these used 29 vCPU-hours."]}}